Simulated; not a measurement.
{"formula": "Zr3Bi", "space_group": "P2_1/m", "property": "orbital make-up of the electronic states", "method": {"name": "r²SCAN, with Löwdin's projections of the states", "program": "our DFT code", "known_error": "In our tests on 61 crystals, our DFT code and VASP agreed within 0.05 eV on a centre and 1 point on a share nine times in ten, but another choice of orbitals often changes a share by 10 to 60% of itself, and typically moves a centre by 0.1 eV, or by 0.3 for an early metal's d and 0.7 for a metal's p."}, "notes": ["Our DFT code projects the states on free atoms' orbitals, made orthogonal by Löwdin's method, and our own script averages over energy, so counts and shares are approximate.", "A shell's centre is the mean energy of the middle 80% of its filled states, over all its element's atoms, and its marks are the means around their 10% and 90% points. Its count includes its share of the bonds, so a formally empty shell has one too.", "Energies are from the Fermi level, and states are counted down to −17 eV. A shell may have gaps between its marks, so its centre is a mean and needn't be a level. Weight in a distant band can pull a mark far out, and the centre too.", "Densities of states are of both spins, and are converged to about 5%, except beside narrow peaks and in dips. Those at the Fermi level are averaged over about 0.1 eV, so beside a steep edge they take in its tail.", "The rest of the states lies in shells that aren't named, such as most elements' outer s, or in no orbital, as between the atoms. Most metals' empty p shells aren't projected on, so their neighbours' counts and shares take in part of that weight.", "These states are calculated without spin–orbit coupling, which would split Bi 6p."], "caution": "The crystal's structure or ground state is in some doubt; see the notes after the results.", "values": {"filled_shells": {"Zr 4d": {"electrons_per_atom": 3.1, "centre_eV": -1.35, "lower_mark_eV": -3.6, "upper_mark_eV": -0.3}, "Bi 6s": {"electrons_per_atom": 1.6, "centre_eV": -11.51, "lower_mark_eV": -12.0, "upper_mark_eV": -9.2}, "Bi 6p": {"electrons_per_atom": 3.6, "centre_eV": -3.26, "lower_mark_eV": -4.7, "upper_mark_eV": -1.2}}, "states_at_the_fermi_level_per_eV_per_atom": 0.83, "mean_states_per_eV_per_atom_in_ranges_from_the_fermi_level": {"−1.5 to 0 eV": 1.14, "−0.3 to 0 eV": 0.87, "0 to 0.3 eV": 0.86, "0 to 1.5 eV": 0.77}, "shares_at_the_fermi_level_percent": {"Zr 4d": 84, "Bi 6p": 5, "the rest": 11}, "states_at_the_fermi_level_per_eV_per_atom_of_its_element": {"Zr 4d": 0.93, "Bi 6s": 0.016, "Bi 6p": 0.17}}, "structure": {"cell": {"a": 6.698, "b": 3.944, "c": 7.765, "beta": 109.84}, "sites": [["Zr", "2e", 0.0621, 0.25, 0.3762], ["Zr", "2e", 0.2995, 0.25, 0.8907], ["Zr", "2e", 0.5967, 0.25, 0.384], ["Bi", "2e", 0.7511, 0.25, 0.8295]], "relaxed_in": "r²SCAN", "starting_structure": "a calculated one from the Alexandria database"}, "ground_state": {"method": "r²SCAN", "program": "our DFT code", "energy_above_hull_meV_per_atom": 55, "magnetic_order": "none"}, "notes_on_the_results": {"notes": ["Within 1.5 eV of the Fermi level the density of states, per eV and atom and averaged over about 0.1 eV, is highest (1.67) at −0.75 eV. It stays above half of that from −1.78 to −0.08 eV, which reaches beyond those 1.5 eV. Within 1.5 eV of the Fermi level it is lowest (0.61) at +1.05 eV.", "The remaining notes are on the crystal's structure and ground state.", "The crystal lies 55 meV per atom above another structure of this formula, one from the Materials Project in space group I-4."]}, "run_times": {"this_property": ["Our DFT code, r²SCAN single point with density of states (8 atoms, 270 k-points, 1,683-point k-mesh for the density of states): 50 s on 16 vCPUs (Intel Xeon)."]}}